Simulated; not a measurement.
{"material": "amorphous SiO₂/largely crystalline HfO₂ with an oxide layer of 75% Sn and 25% Ga", "family": "dipole layers between amorphous silica and largely crystalline hafnia", "design": {"dopant": "Sn", "codopant": "Ga", "share": 25}, "added_cations_1e14_per_cm2": {"Ga": 1.81, "Sn": 5.44}, "method": "Learned potentials made this structure. NEP89 quenched the two films, and PET-MAD relaxed them, and then, with every mass set to 25 u, melted the middle of the stack at 5000 K, held it at 3200 K for 4.5 ps, cooled it to 1400 K in 9 ps and then to 100 K, and relaxed it. r²SCAN at 500 eV (PAW, Γ point, dipole correction) then relaxed it for up to 12 steps, towards 0.12 eV/Å. Atoms tagged 0 stayed where the potentials put them, and those tagged 2 moved as one body. The undoped stacks' and crystalline oxides' values were calculated beforehand in the DFT code, with the same PAW files. A threshold shift is the vacuum step of a blank, which is the same stack with a layer of HfO₂, less this stack's.", "check_against_measurements": "This method missed its check: for six elements, differences between mean shifts were 0.32 V off, where 0.25 was allowed and predicting no change gives 0.44. That supports a large change's direction, and not its size. The other quantities are unchecked. No measured shift was compared for Ga. No measured shift was compared for Sn.", "limits": "There is no silicon channel, gate metal or fixed charge, and the layer was put at the interface by hand. The potentials have no explicit long-range electrostatics. PET-MAD's energies favour large dipoles more than r²SCAN's do, so it probably exaggerates differences between layers. The slab's free faces can set its gap. The melt's height is fixed by an assumed volume for each oxide, which the added thickness mostly repeats.", "note": "This is one small glass. Its step scatters from glass to glass by 0.6 to 1.2 V, depending on the layer, so only the mean of many is a prediction. A state's shares are as the DFT code divides it among the atoms, and another division would give other shares.", "zero_of_the_shifts": "The blank only adds HfO₂ to HfO₂, which should shift nothing, yet its vacuum step lies 0.26 ± 0.05 V from that of the stack with no layer, for an unknown cause. So the zero of these shifts is unsure by about that much, and those from the blank were mostly more negative than the measured ones.", "threshold_shift_of_all_cells_V": {"mean": 0.114, "standard_error": 0.069, "cells": 120, "mean_from_the_stack_with_no_layer": 0.375}, "r2SCAN": {"vacuum_step_hafnia_less_silica_eV": -0.927, "slab_gap_eV": 2.55, "highest_filled_state_shares": {"Si": 0.01, "O": 0.95, "Hf": 0.03, "Sn": 0.0, "Ga": 0.0}, "lowest_empty_state_shares": {"Si": 0.02, "O": 0.59, "Hf": 0.01, "Sn": 0.36, "Ga": 0.01}, "threshold_shift_V": -0.581, "largest_force_left_eV_per_angstrom": 0.107, "dopants": {"Ga": {"effective_coordination_number": 3.98, "oxygen_bond_angstrom": 1.872, "share_of_its_oxygens_on_Si": 0.62, "share_of_its_oxygens_on_Hf": 0.12}, "Sn": {"effective_coordination_number": 4.55, "oxygen_bond_angstrom": 1.999, "share_of_its_oxygens_on_Si": 0.28, "share_of_its_oxygens_on_Hf": 0.52}}, "Si_O_Si_bridges": 43, "oxygens_on_one_Si": 10, "O_O_bonds": 0}, "structure_from_the_learned_potentials": {"cell_angstrom": [10.5, 10.5, 29.0], "elements": "Si O O O O O O Si O Si O O Si O Si Si O O O O O O O Si O Si Si Si O Si O O Si O Si O O O Si Si O O O O O O Si Si O O O O O O Si Si O O O O O Si Si O O O O Si O Si O Si O Hf Hf O Hf Hf Hf O O Hf Hf O O Hf Hf O Hf O O O O O O O Hf O Hf Hf O O O Hf O O O O O O Hf O O Hf O O O Hf O O O Hf O O O Hf O Hf O O O O O O O Hf Hf O Hf Hf O O O O Sn O O O O O O O O Sn O O O Ga O O Sn Sn Sn O Sn Ga O", "tags": "00010101010100010110011010101001110000010110100111100011001011001011111012222121222122121121212221111221221122111111122222211221112121211221211111111111111111111111111", "positions_angstrom": [[4.192, 7.309, 6.184], [10.113, 2.678, 6.86], [5.676, 0.878, 5.062], [6.244, 3.009, 11.07], [7.445, 2.252, 6.567], [4.033, 7.16, 12.191], [2.158, 2.069, 6.338], [5.4, 8.169, 11.794], [2.629, 6.923, 5.956], [1.227, 2.265, 12.541], [1.363, 6.406, 8.284], [2.266, 5.728, 10.741], [7.486, 5.762, 8.518], [6.693, 7.176, 8.405], [5.198, 10.013, 5.881], [8.62, 0.254, 9.711], [8.448, 8.192, 6.317], [7.566, 5.476, 10.093], [8.638, 7.803, 10.946], [10.499, 6.681, 5.916], [5.989, 3.708, 5.194], [3.891, 2.979, 10.01], [0.617, 7.692, 10.327], [3.377, 1.341, 7.134], [10.407, 8.601, 12.695], [1.363, 6.176, 6.656], [5.458, 1.045, 16.507], [5.959, 2.256, 5.944], [9.634, 4.457, 18.5], [1.162, 3.162, 7.02], [6.44, 9.789, 6.902], [8.756, 5.459, 12.3], [0.984, 6.191, 9.854], [9.912, 10.1, 10.484], [8.837, 1.728, 7.164], [5.156, 6.067, 5.824], [8.263, 9.516, 8.72], [6.666, 4.734, 7.564], [5.213, 7.354, 9.022], [9.646, 4.312, 11.558], [4.788, 8.552, 5.277], [4.322, 1.749, 12.381], [4.688, 6.044, 9.844], [4.737, 2.256, 7.044], [7.566, 0.674, 10.872], [1.644, 3.34, 8.575], [6.424, 5.077, 5.97], [7.43, 2.095, 11.668], [7.031, 1.701, 13.22], [0.557, 0.85, 12.846], [8.776, 2.96, 11.351], [8.926, 6.031, 7.834], [8.643, 1.626, 8.772], [3.774, 10.405, 6.55], [4.675, 3.002, 11.442], [7.871, 6.459, 11.382], [4.245, 7.67, 7.781], [7.83, 5.786, 5.469], [5.248, 8.487, 10.202], [1.404, 4.589, 6.333], [0.304, 3.707, 12.56], [10.043, 8.601, 11.128], [8.938, 6.659, 6.324], [8.978, 0.225, 6.552], [2.076, 2.709, 13.854], [2.813, 1.052, 8.631], [10.358, 5.053, 10.272], [2.474, 2.353, 9.587], [1.668, 2.153, 10.973], [3.798, 5.781, 11.178], [6.524, 7.017, 12.074], [8.029, 9.513, 7.11], [5.066, 0.296, 15.14], [9.57, 1.578, 23.512], [4.322, 9.412, 22.411], [0.824, 7.972, 23.935], [6.071, 1.576, 23.512], [0.937, 3.251, 18.514], [9.57, 6.828, 23.511], [4.399, 9.764, 20.26], [2.572, 8.295, 22.118], [7.82, 9.414, 22.414], [2.572, 6.824, 23.508], [4.317, 7.054, 20.118], [0.818, 5.532, 23.877], [0.821, 4.161, 22.409], [9.633, 5.887, 19.9], [7.816, 5.534, 23.884], [2.503, 0.672, 19.812], [0.849, 9.667, 20.312], [7.822, 2.726, 23.938], [9.945, 7.019, 17.925], [6.072, 3.047, 22.123], [2.564, 8.899, 14.274], [7.822, 7.976, 23.938], [4.32, 7.973, 23.937], [7.82, 4.164, 22.412], [5.371, 0.038, 17.867], [7.998, 8.31, 18.019], [6.048, 0.712, 19.828], [7.654, 9.702, 19.946], [2.571, 3.044, 22.117], [4.319, 2.723, 23.936], [0.948, 8.424, 18.661], [7.816, 0.285, 23.887], [9.559, 0.325, 21.927], [9.756, 9.534, 18.351], [7.894, 9.605, 16.568], [0.824, 2.723, 23.936], [2.567, 0.32, 21.926], [2.659, 5.851, 19.82], [7.93, 6.927, 19.734], [5.995, 7.748, 18.329], [4.196, 3.181, 18.508], [4.202, 1.765, 20.069], [0.142, 10.104, 15.72], [0.678, 1.707, 19.954], [0.822, 9.411, 22.41], [9.57, 8.299, 22.123], [6.066, 0.324, 21.926], [0.818, 0.282, 23.879], [4.321, 4.162, 22.41], [2.568, 5.57, 21.925], [6.114, 2.483, 18.768], [6.338, 4.275, 14.611], [6.071, 6.825, 23.511], [6.065, 5.573, 21.925], [6.014, 6.007, 19.77], [2.578, 4.512, 18.34], [0.858, 7.003, 20.097], [4.322, 0.282, 23.882], [7.89, 4.097, 16.719], [6.072, 8.298, 22.123], [4.373, 4.517, 20.262], [9.559, 5.574, 21.926], [7.941, 3.136, 18.642], [9.538, 0.451, 19.787], [9.571, 3.049, 22.123], [2.571, 1.575, 23.509], [9.441, 5.438, 16.614], [4.321, 5.531, 23.881], [7.77, 6.701, 16.587], [7.732, 4.453, 20.213], [0.888, 4.437, 20.279], [1.088, 4.248, 14.645], [4.593, 2.398, 16.697], [2.54, 9.756, 18.335], [2.476, 2.003, 18.251], [7.029, 1.599, 16.328], [10.078, 5.52, 14.788], [9.194, 2.214, 14.953], [0.617, 3.934, 16.562], [2.45, 5.572, 14.177], [6.193, 5.51, 16.144], [4.924, 6.943, 15.504], [2.659, 7.277, 18.207], [4.275, 4.5, 12.009], [7.492, 2.915, 14.997], [5.412, 9.429, 12.717], [7.966, 1.687, 20.109], [9.019, 0.686, 16.226], [0.834, 9.767, 13.954], [3.451, 7.18, 14.286], [9.46, 1.753, 17.976], [4.233, 8.594, 18.614], [5.382, 0.65, 13.407], [5.557, 5.015, 18.001]]}, "structure_after_r2SCAN": {"cell_angstrom": [10.5, 10.5, 29.0], "elements": "Si O O O O O O Si O Si O O Si O Si Si O O O O O O O Si O Si Si Si O Si O O Si O Si O O O Si Si O O O O O O Si Si O O O O O O Si Si O O O O O Si Si O O O O Si O Si O Si O Hf Hf O Hf Hf Hf O O Hf Hf O O Hf Hf O Hf O O O O O O O Hf O Hf Hf O O O Hf O O O O O O Hf O O Hf O O O Hf O O O Hf O O O Hf O Hf O O O O O O O Hf Hf O Hf Hf O O O O Sn O O O O O O O O Sn O O O Ga O O Sn Sn Sn O Sn Ga O", "tags": "00010101010100010110011010101001110000010110100111100011001011001011111012222121222122121121212221111221221122111111122222211221112121211221211111111111111111111111111", "positions_angstrom": [[4.192, 7.309, 6.184], [10.113, 2.678, 6.86], [5.676, 0.878, 5.062], [6.338, 2.99, 10.842], [7.445, 2.252, 6.567], [4.133, 7.197, 12.134], [2.158, 2.069, 6.338], [5.468, 8.231, 11.735], [2.629, 6.923, 5.956], [1.316, 2.353, 12.496], [1.363, 6.406, 8.284], [2.338, 5.718, 10.756], [7.486, 5.762, 8.518], [6.693, 7.176, 8.405], [5.198, 10.013, 5.881], [8.681, 0.246, 9.692], [8.448, 8.192, 6.317], [7.61, 5.5, 10.094], [8.785, 7.802, 10.884], [10.499, 6.681, 5.916], [5.989, 3.708, 5.194], [3.939, 3.049, 9.881], [0.785, 7.739, 10.358], [3.377, 1.341, 7.134], [10.467, 8.702, 12.67], [1.363, 6.176, 6.656], [5.59, 1.383, 16.258], [5.959, 2.256, 5.944], [9.848, 4.846, 18.216], [1.162, 3.162, 7.02], [6.44, 9.789, 6.902], [8.812, 5.496, 12.291], [1.072, 6.226, 9.868], [10.018, 10.112, 10.391], [8.837, 1.728, 7.164], [5.156, 6.067, 5.824], [8.263, 9.516, 8.72], [6.666, 4.734, 7.564], [5.213, 7.354, 9.022], [9.712, 4.374, 11.529], [4.788, 8.552, 5.277], [4.408, 1.763, 12.181], [4.733, 6.04, 9.826], [4.737, 2.256, 7.044], [7.689, 0.669, 10.9], [1.644, 3.34, 8.575], [6.424, 5.077, 5.97], [7.514, 2.152, 11.563], [7.062, 1.864, 13.11], [0.627, 0.947, 12.786], [8.866, 3.02, 11.293], [8.926, 6.031, 7.834], [8.643, 1.626, 8.772], [3.774, 10.405, 6.55], [4.78, 3.028, 11.273], [7.958, 6.507, 11.348], [4.245, 7.67, 7.781], [7.83, 5.786, 5.469], [5.265, 8.53, 10.151], [1.404, 4.589, 6.333], [0.404, 3.803, 12.504], [10.16, 8.639, 11.093], [8.938, 6.659, 6.324], [8.978, 0.225, 6.552], [2.222, 2.818, 13.748], [2.813, 1.052, 8.631], [10.411, 5.13, 10.257], [2.521, 2.381, 9.552], [1.75, 2.212, 10.943], [3.878, 5.792, 11.18], [6.634, 7.131, 12.017], [8.029, 9.513, 7.11], [5.08, 0.523, 15.001], [9.79, 2.034, 23.213], [4.542, 9.868, 22.112], [1.043, 8.429, 23.636], [6.291, 2.033, 23.213], [1.179, 3.668, 18.261], [9.79, 7.284, 23.212], [4.603, 10.19, 19.972], [2.792, 8.751, 21.819], [8.04, 9.871, 22.115], [2.792, 7.28, 23.209], [4.537, 7.49, 19.811], [1.038, 5.988, 23.578], [1.041, 4.617, 22.11], [9.878, 6.311, 19.595], [8.036, 5.99, 23.585], [2.719, 1.088, 19.518], [1.072, 10.109, 19.989], [8.042, 3.183, 23.639], [10.199, 7.382, 17.583], [6.291, 3.503, 21.824], [2.632, 8.997, 14.206], [8.042, 8.432, 23.64], [4.54, 8.429, 23.638], [8.04, 4.62, 22.113], [5.553, 0.406, 17.629], [8.203, 8.654, 17.686], [6.27, 1.131, 19.561], [7.846, 10.149, 19.668], [2.791, 3.501, 21.818], [4.539, 3.18, 23.638], [1.159, 8.857, 18.329], [8.036, 0.741, 23.588], [9.779, 0.781, 21.628], [9.9, 9.875, 18.112], [8.083, 9.904, 16.2], [1.044, 3.179, 23.637], [2.787, 0.776, 21.627], [2.889, 6.289, 19.515], [8.176, 7.346, 19.419], [6.217, 8.145, 18.04], [4.43, 3.586, 18.23], [4.422, 2.196, 19.785], [0.339, 10.394, 15.637], [0.873, 2.133, 19.641], [1.042, 9.867, 22.111], [9.79, 8.755, 21.824], [6.286, 0.78, 21.628], [1.038, 0.738, 23.58], [4.541, 4.618, 22.11], [2.788, 6.026, 21.626], [6.344, 2.842, 18.435], [6.559, 4.607, 14.311], [6.291, 7.281, 23.212], [6.285, 6.03, 21.626], [6.246, 6.438, 19.489], [2.804, 4.934, 18.037], [1.088, 7.448, 19.769], [4.542, 0.738, 23.583], [8.128, 4.413, 16.4], [6.292, 8.754, 21.824], [4.596, 4.957, 19.958], [9.779, 6.03, 21.627], [8.152, 3.544, 18.397], [9.73, 0.853, 19.5], [9.791, 3.505, 21.824], [2.791, 2.031, 23.21], [9.685, 5.794, 16.322], [4.541, 5.987, 23.582], [8.002, 7.023, 16.282], [7.938, 4.894, 19.924], [1.113, 4.893, 19.982], [1.332, 4.46, 14.44], [4.789, 2.779, 16.412], [2.758, 10.176, 18.034], [2.707, 2.421, 17.975], [7.161, 1.873, 16.004], [10.49, 5.918, 14.554], [9.339, 2.484, 14.644], [0.767, 4.188, 16.308], [2.877, 5.599, 14.093], [6.449, 5.806, 15.866], [5.178, 7.256, 15.311], [2.896, 7.698, 17.878], [4.419, 4.493, 11.93], [7.634, 3.198, 14.742], [5.439, 9.488, 12.666], [8.193, 2.139, 19.871], [9.174, 1.016, 15.972], [0.921, 9.877, 13.887], [3.614, 7.348, 14.222], [9.582, 2.077, 17.693], [4.461, 9.024, 18.318], [5.458, 0.745, 13.274], [5.831, 5.38, 17.738]]}, "run_times": ["melt and quench of 2 cells with the learned potential PET-MAD, 64 runs (167 atoms): 2,105 to 6,058 s each on 4 vCPUs (AMD EPYC, Intel Xeon).", "r²SCAN relaxation, 128 runs (167 atoms): 113 to 1,350 s each on 16 vCPUs (AMD EPYC, Intel Xeon).", "HSE06 single point, 4 runs (167 atoms): 551 to 1,048 s each on 16 vCPUs (Intel Xeon)."]}